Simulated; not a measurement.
{"material": "amorphous Ti₀.₇La₀.₃O₁.₅₉N₀.₁₈ on Si", "family": "amorphous insulators on silicon, germanium and other cubic channels", "design": {"channel": "Si", "host": "Ti", "guest": "La", "share": 0.3, "nitrogen": 0.1}, "what": "one periodic stack of amorphous Ti₀.₇La₀.₃O₁.₅₉N₀.₁₈ and Si(001), with two interfaces", "formula": "La12Ti28N8O78Si88", "method": "A stack is periodic, with two abrupt interfaces on Si(001), and has no native oxide, interlayer, hydrogen or fixed charge. The insulator has just enough extra anions to take the electrons of the faces' cut bonds. The insulator was melted and quenched between the faces by the learned potential PET-MAD, with every mass set to 25 u, under restraints that keep the channel whole, its back bonds free of anions, the anions apart and the film unpolarised. Then r²SCAN relaxed it for up to about eight steps at one k-point, with the channel's inner planes held, and lined up the two sides by the potentials at their atoms. The insulator's edges are medians over 6 cells of the glass alone, which PET-MAD quenched and r²SCAN relaxed. They are from PBE0 with 1/ε∞ of exact exchange, in one snapshot of PET-MAD's zero-point and 300 K vibrations. The channel's edges are HSE06's at r²SCAN's lattice, with the valence edge raised as spin–orbit coupling raises r²SCAN's. The code is our DFT code, but for the channel's lattice and spin–orbit shift and the glass's ε∞, which are VASP's.", "check_against_measurements": {"summary": "This method failed its check, against internal photoemission from one group on 12 channels and photoemission from seven groups on silicon. Between channels, a change in the insulator's conduction edge over the channel's valence edge was 0.68 eV off (root mean square), where 0.5 was allowed and predicting no change gives 0.70. A change of insulator was 0.69 eV off for electrons, against 0.64, and 0.87 for holes, against 0.92. Without silica, both were about twice as far off as predicting no change. Against internal photoemission, the conduction edges of insulators other than silica lay 0.5 eV too low on silicon, on average, and 0.5 eV too high on germanium. Barriers for holes were 0.7 eV too high on average, and Al₂O₃'s and HfO₂'s on silicon 0.9 to 2.3 eV too high. Nine of the alloy channels weren't compared, SiGe among them. The channel's gap, which the barrier for electrons subtracts, is unchecked, as are the density, the permittivity and the bonds.", "properties": {}}, "caveats": ["The potential feels no long-range field, and it sets where the ions near the interface end up, and so the interface's dipole. Melting eight pairs again in r²SCAN moved their mean barriers by up to 0.7 eV, and the standard errors leave that out.", "A stack has a gap if r²SCAN gives it over 0.3 eV at its one k-point. The others are averaged in, and the mean is unsound if they are the majority.", "By our own rule, a cell is partly crystallised if its cations' strongest Bragg peak is over half a perfect crystal's. Glassy ones have 0.15 to 0.4 of it, and some lie between.", "The hybrid's gaps of these glasses can miss those of real films by about 2 eV either way. Silica's is 9.9 eV against a measured 8.9 (Afanas'ev and Stesmans, 2000)."], "against_photoemission": "This very pair wasn't compared. In the check's TiO₂ on Si, the barrier for holes is 1.13 eV above one group's measured value. Nitrogen moves the valence edge, and this design may miss by another amount.", "this_stack": {"electron_barrier_ev": 0.737, "hole_barrier_ev": 2.381, "r2scan_gap_at_one_k_point_ev": 0.769}, "mean_of_all_stacks": {"electron_barrier_ev": 0.541, "hole_barrier_ev": 2.58, "percent_with_a_gap": 100.0}, "partly_crystallised": false, "strongest_bragg_peak_of_the_cations": 0.245, "mean_atom_of_the_channel_faces": {"bonds_to_insulator_anions": 2.0, "bonds_to_insulator_cations": 0.0, "bonds_along_the_face": 0.0, "share_with_under_four_bonds": 0.0}, "largest_force_left_ev_angstrom": 0.119, "quench_ps": 14.4, "structure_from_learned_potential": {"lattice_angstrom": [[10.88, 0.0, 0.0], [0.0, 10.88, 0.0], [0.0, 0.0, 30.082]], "sites_fractional": [["Si", 0.008, 0.0362, 0.4547], ["Si", 0.2331, 0.2254, 0.4434], ["Si", 0.991, 0.4811, 0.4649], ["Si", 0.2743, 0.7833, 0.4544], ["Si", 0.479, 0.9915, 0.4524], ["Si", 0.7771, 0.2763, 0.4524], ["Si", 0.5175, 0.5362, 0.4534], ["Si", 0.7385, 0.7348, 0.4491], ["Si", 0.1259, 0.3855, 0.4101], ["Si", 0.3735, 0.1165, 0.4014], ["Si", 0.1191, 0.8813, 0.412], ["Si", 0.3754, 0.6373, 0.4073], ["Si", 0.6238, 0.3821, 0.411], ["Si", 0.8754, 0.1354, 0.405], ["Si", 0.6277, 0.8828, 0.4085], ["Si", 0.8821, 0.6157, 0.4111], ["Si", 0.0054, 0.2586, 0.3618], ["Si", 0.2421, 0.9944, 0.3604], ["Si", 0.9999, 0.7495, 0.3651], ["Si", 0.2527, 0.5047, 0.3633], ["Si", 0.5025, 0.2531, 0.3628], ["Si", 0.7518, 0.0033, 0.3621], ["Si", 0.5042, 0.7562, 0.3618], ["Si", 0.7533, 0.4991, 0.3632], ["Si", 0.125, 0.125, 0.3165], ["Si", 0.375, 0.375, 0.3165], ["Si", 0.125, 0.625, 0.3165], ["Si", 0.375, 0.875, 0.3165], ["Si", 0.625, 0.125, 0.3165], ["Si", 0.875, 0.375, 0.3165], ["Si", 0.625, 0.625, 0.3165], ["Si", 0.875, 0.875, 0.3165], ["Si", 0.0, 0.0, 0.2712], ["Si", 0.25, 0.25, 0.2712], ["Si", 0.0, 0.5, 0.2712], ["Si", 0.25, 0.75, 0.2712], ["Si", 0.5, 0.0, 0.2712], ["Si", 0.75, 0.25, 0.2712], ["Si", 0.5, 0.5, 0.2712], ["Si", 0.75, 0.75, 0.2712], ["Si", 0.125, 0.375, 0.226], ["Si", 0.375, 0.125, 0.226], ["Si", 0.125, 0.875, 0.226], ["Si", 0.375, 0.625, 0.226], ["Si", 0.625, 0.375, 0.226], ["Si", 0.875, 0.125, 0.226], ["Si", 0.625, 0.875, 0.226], ["Si", 0.875, 0.625, 0.226], ["Si", 0.0, 0.25, 0.1808], ["Si", 0.25, 0.0, 0.1808], ["Si", 0.0, 0.75, 0.1808], ["Si", 0.25, 0.5, 0.1808], ["Si", 0.5, 0.25, 0.1808], ["Si", 0.75, 0.0, 0.1808], ["Si", 0.5, 0.75, 0.1808], ["Si", 0.75, 0.5, 0.1808], ["Si", 0.125, 0.125, 0.1356], ["Si", 0.375, 0.375, 0.1356], ["Si", 0.125, 0.625, 0.1356], ["Si", 0.375, 0.875, 0.1356], ["Si", 0.625, 0.125, 0.1356], ["Si", 0.875, 0.375, 0.1356], ["Si", 0.625, 0.625, 0.1356], ["Si", 0.875, 0.875, 0.1356], ["Si", 0.0045, 0.9936, 0.0915], ["Si", 0.245, 0.2563, 0.0909], ["Si", 0.9981, 0.5026, 0.0889], ["Si", 0.2474, 0.7505, 0.0875], ["Si", 0.4951, 0.0042, 0.091], ["Si", 0.7485, 0.2529, 0.0889], ["Si", 0.5029, 0.4984, 0.0904], ["Si", 0.745, 0.7539, 0.0916], ["Si", 0.1232, 0.3791, 0.0427], ["Si", 0.3708, 0.1316, 0.0471], ["Si", 0.1204, 0.8747, 0.0397], ["Si", 0.3781, 0.6215, 0.0452], ["Si", 0.6255, 0.3794, 0.041], ["Si", 0.8774, 0.1181, 0.0495], ["Si", 0.617, 0.8781, 0.047], ["Si", 0.8685, 0.6312, 0.0461], ["Si", 0.0141, 0.224, 0.0045], ["Si", 0.2286, 0.0306, 0.0005], ["Si", 0.9596, 0.7753, 0.9978], ["Si", 0.2774, 0.4787, 0.9993], ["Si", 0.4799, 0.2663, 0.9993], ["Si", 0.7607, 0.986, 0.0047], ["Si", 0.5109, 0.7396, 0.0005], ["Si", 0.7236, 0.5375, 0.9987], ["Ti", 0.8718, 0.1772, 0.5414], ["O", 0.686, 0.243, 0.7328], ["Ti", 0.9183, 0.989, 0.8485], ["O", 0.4718, 0.7461, 0.7801], ["La", 0.333, 0.4245, 0.6265], ["N", 0.702, 0.3818, 0.819], ["O", 0.4307, 0.3278, 0.6843], ["La", 0.318, 0.1898, 0.7359], ["O", 0.7312, 0.9591, 0.6504], ["O", 0.4613, 0.3558, 0.871], ["O", 0.9477, 0.8241, 0.6654], ["O", 0.5976, 0.9548, 0.7749], ["Ti", 0.6558, 0.5635, 0.6765], ["Ti", 0.6749, 0.1408, 0.9113], ["Ti", 0.7053, 0.4418, 0.5889], ["Ti", 0.9034, 0.6845, 0.8047], ["Ti", 0.9743, 0.1241, 0.7513], ["O", 0.5187, 0.2031, 0.9526], ["La", 0.7574, 0.7145, 0.9013], ["O", 0.898, 0.8211, 0.854], ["O", 0.2247, 0.1797, 0.6634], ["O", 0.2426, 0.5518, 0.9544], ["O", 0.452, 0.0456, 0.6976], ["O", 0.0754, 0.0364, 0.8565], ["O", 0.6995, 0.051, 0.9623], ["O", 0.5566, 0.3573, 0.5957], ["O", 0.3105, 0.2365, 0.5754], ["O", 0.7046, 0.6185, 0.608], ["O", 0.46, 0.3252, 0.7779], ["N", 0.9048, 0.8302, 0.5856], ["O", 0.9746, 0.7133, 0.9489], ["O", 0.2491, 0.5929, 0.6739], ["Ti", 0.8175, 0.8973, 0.5367], ["O", 0.1813, 0.8392, 0.8122], ["Ti", 0.1113, 0.6224, 0.9245], ["O", 0.8517, 0.8768, 0.9851], ["N", 0.3692, 0.0025, 0.7837], ["O", 0.8094, 0.0603, 0.5762], ["Ti", 0.1956, 0.1789, 0.5362], ["O", 0.9665, 0.2773, 0.788], ["La", 0.1302, 0.7164, 0.5652], ["N", 0.4779, 0.8396, 0.6155], ["O", 0.9228, 0.2655, 0.9647], ["La", 0.3257, 0.0228, 0.6172], ["O", 0.8039, 0.0674, 0.8831], ["O", 0.5167, 0.08, 0.4923], ["O", 0.3381, 0.9803, 0.8683], ["O", 0.1953, 0.6409, 0.7658], ["O", 0.9414, 0.3355, 0.8719], ["O", 0.1255, 0.1313, 0.4668], ["Ti", 0.3489, 0.3764, 0.8205], ["Ti", 0.8984, 0.9659, 0.6343], ["O", 0.917, 0.043, 0.7033], ["Ti", 0.6105, 0.9418, 0.6024], ["O", 0.1255, 0.1353, 0.9847], ["O", 0.9618, 0.5781, 0.606], ["N", 0.6575, 0.8657, 0.5495], ["La", 0.1319, 0.7701, 0.7099], ["Ti", 0.211, 0.9937, 0.8195], ["O", 0.5725, 0.8379, 0.8584], ["O", 0.8429, 0.3343, 0.5762], ["O", 0.7539, 0.7123, 0.7903], ["O", 0.3522, 0.742, 0.8665], ["Ti", 0.9964, 0.4209, 0.5694], ["La", 0.7847, 0.8701, 0.7338], ["O", 0.5316, 0.0908, 0.5991], ["O", 0.9661, 0.7837, 0.7606], ["O", 0.1943, 0.7833, 0.9316], ["Ti", 0.6239, 0.362, 0.7639], ["O", 0.3368, 0.6274, 0.5883], ["Ti", 0.5113, 0.9728, 0.8294], ["O", 0.3577, 0.8009, 0.7047], ["La", 0.3468, 0.1779, 0.9044], ["La", 0.3849, 0.5692, 0.7353], ["O", 0.1068, 0.3721, 0.6157], ["Ti", 0.4505, 0.9182, 0.74], ["Ti", 0.0755, 0.2324, 0.6507], ["O", 0.0252, 0.2804, 0.7068], ["O", 0.9308, 0.0306, 0.5028], ["Ti", 0.8578, 0.6968, 0.6258], ["N", 0.0366, 0.5073, 0.5192], ["O", 0.7433, 0.2163, 0.502], ["O", 0.4551, 0.7958, 0.955], ["O", 0.7724, 0.6834, 0.6842], ["O", 0.2983, 0.258, 0.491], ["O", 0.7774, 0.5117, 0.949], ["O", 0.7096, 0.3092, 0.9089], ["Ti", 0.4883, 0.6849, 0.8356], ["O", 0.6125, 0.5114, 0.7343], ["O", 0.6755, 0.4952, 0.5364], ["Ti", 0.3308, 0.8518, 0.917], ["O", 0.6183, 0.6503, 0.468], ["O", 0.2683, 0.2368, 0.8378], ["O", 0.2185, 0.8222, 0.6286], ["O", 0.3014, 0.0003, 0.9545], ["O", 0.1161, 0.6127, 0.8637], ["O", 0.458, 0.4887, 0.4993], ["Ti", 0.2291, 0.6693, 0.8239], ["Ti", 0.3639, 0.7274, 0.6408], ["N", 0.367, 0.5511, 0.8201], ["O", 0.0082, 0.0979, 0.6246], ["O", 0.3694, 0.3647, 0.9836], ["O", 0.4937, 0.5997, 0.6615], ["O", 0.5539, 0.1004, 0.869], ["O", 0.2216, 0.3843, 0.7669], ["O", 0.5969, 0.5848, 0.8731], ["O", 0.0343, 0.2469, 0.5435], ["O", 0.8267, 0.791, 0.4881], ["O", 0.7168, 0.4194, 0.6565], ["La", 0.6039, 0.2187, 0.6622], ["O", 0.2183, 0.7333, 0.5001], ["Ti", 0.0536, 0.3916, 0.7569], ["Ti", 0.6168, 0.4145, 0.8715], ["Ti", 0.8959, 0.3898, 0.9255], ["O", 0.8851, 0.3722, 0.4672], ["O", 0.13, 0.0712, 0.7636], ["O", 0.8806, 0.0298, 0.7904], ["Ti", 0.8758, 0.4197, 0.8249], ["La", 0.504, 0.2702, 0.5245], ["O", 0.3865, 0.879, 0.4685], ["La", 0.5418, 0.6732, 0.5501], ["N", 0.9582, 0.5159, 0.7799], ["O", 0.0239, 0.4825, 0.9393], ["O", 0.6248, 0.6479, 0.9842], ["O", 0.8545, 0.5655, 0.8588], ["O", 0.2058, 0.0252, 0.5515]]}, "structure_after_r2scan": {"lattice_angstrom": [[10.88, 0.0, 0.0], [0.0, 10.88, 0.0], [0.0, 0.0, 30.082]], "sites_fractional": [["Si", 0.0089, 0.0338, 0.4526], ["Si", 0.2334, 0.223, 0.4419], ["Si", 0.9922, 0.4753, 0.4636], ["Si", 0.2745, 0.7812, 0.4536], ["Si", 0.4777, 0.99, 0.4516], ["Si", 0.7776, 0.2731, 0.4507], ["Si", 0.5174, 0.535, 0.4516], ["Si", 0.7387, 0.7325, 0.4485], ["Si", 0.1272, 0.3837, 0.4093], ["Si", 0.3737, 0.1146, 0.4004], ["Si", 0.1188, 0.8783, 0.4116], ["Si", 0.3754, 0.6368, 0.4065], ["Si", 0.6234, 0.3797, 0.4103], ["Si", 0.8756, 0.1328, 0.4037], ["Si", 0.6278, 0.8817, 0.4087], ["Si", 0.8828, 0.6141, 0.4111], ["Si", 0.0052, 0.2578, 0.3611], ["Si", 0.2411, 0.993, 0.3599], ["Si", 0.9992, 0.748, 0.3645], ["Si", 0.253, 0.5044, 0.3626], ["Si", 0.5018, 0.2519, 0.3622], ["Si", 0.7505, 0.0014, 0.3615], ["Si", 0.5043, 0.7563, 0.3614], ["Si", 0.7535, 0.4984, 0.3628], ["Si", 0.125, 0.125, 0.3165], ["Si", 0.375, 0.375, 0.3165], ["Si", 0.125, 0.625, 0.3165], ["Si", 0.375, 0.875, 0.3165], ["Si", 0.625, 0.125, 0.3165], ["Si", 0.875, 0.375, 0.3165], ["Si", 0.625, 0.625, 0.3165], ["Si", 0.875, 0.875, 0.3165], ["Si", 0.0, 0.0, 0.2712], ["Si", 0.25, 0.25, 0.2712], ["Si", 0.0, 0.5, 0.2712], ["Si", 0.25, 0.75, 0.2712], ["Si", 0.5, 0.0, 0.2712], ["Si", 0.75, 0.25, 0.2712], ["Si", 0.5, 0.5, 0.2712], ["Si", 0.75, 0.75, 0.2712], ["Si", 0.125, 0.375, 0.226], ["Si", 0.375, 0.125, 0.226], ["Si", 0.125, 0.875, 0.226], ["Si", 0.375, 0.625, 0.226], ["Si", 0.625, 0.375, 0.226], ["Si", 0.875, 0.125, 0.226], ["Si", 0.625, 0.875, 0.226], ["Si", 0.875, 0.625, 0.226], ["Si", 0.0, 0.25, 0.1808], ["Si", 0.25, 0.0, 0.1808], ["Si", 0.0, 0.75, 0.1808], ["Si", 0.25, 0.5, 0.1808], ["Si", 0.5, 0.25, 0.1808], ["Si", 0.75, 0.0, 0.1808], ["Si", 0.5, 0.75, 0.1808], ["Si", 0.75, 0.5, 0.1808], ["Si", 0.125, 0.125, 0.1356], ["Si", 0.375, 0.375, 0.1356], ["Si", 0.125, 0.625, 0.1356], ["Si", 0.375, 0.875, 0.1356], ["Si", 0.625, 0.125, 0.1356], ["Si", 0.875, 0.375, 0.1356], ["Si", 0.625, 0.625, 0.1356], ["Si", 0.875, 0.875, 0.1356], ["Si", 0.0049, 0.9928, 0.0912], ["Si", 0.2473, 0.254, 0.0904], ["Si", 0.0005, 0.4999, 0.0892], ["Si", 0.2496, 0.7484, 0.0877], ["Si", 0.4965, 0.0028, 0.0905], ["Si", 0.7505, 0.2503, 0.0889], ["Si", 0.5039, 0.4967, 0.0904], ["Si", 0.7459, 0.7523, 0.0919], ["Si", 0.1252, 0.3771, 0.0422], ["Si", 0.3724, 0.1289, 0.0457], ["Si", 0.1224, 0.8716, 0.0398], ["Si", 0.3794, 0.6185, 0.0449], ["Si", 0.6259, 0.3754, 0.0411], ["Si", 0.8786, 0.1166, 0.0483], ["Si", 0.6181, 0.8749, 0.0466], ["Si", 0.8695, 0.6274, 0.0472], ["Si", 0.0177, 0.2219, 0.0036], ["Si", 0.2293, 0.0268, 0.9998], ["Si", 0.9617, 0.7693, 0.9992], ["Si", 0.2792, 0.4765, 0.9983], ["Si", 0.4803, 0.265, 0.9981], ["Si", 0.7647, 0.9787, 0.0047], ["Si", 0.5147, 0.7332, 0.0004], ["Si", 0.7272, 0.5322, 0.9998], ["Ti", 0.8717, 0.166, 0.5389], ["O", 0.6884, 0.2224, 0.7313], ["Ti", 0.9288, 0.9677, 0.8522], ["O", 0.4778, 0.7193, 0.7805], ["La", 0.3361, 0.4094, 0.6255], ["N", 0.7054, 0.3589, 0.8177], ["O", 0.4319, 0.315, 0.6837], ["La", 0.3218, 0.1784, 0.7339], ["O", 0.7342, 0.9469, 0.6517], ["O", 0.468, 0.3377, 0.869], ["O", 0.9523, 0.8022, 0.6669], ["O", 0.6044, 0.9301, 0.7745], ["Ti", 0.6576, 0.5447, 0.6757], ["Ti", 0.6838, 0.1289, 0.9111], ["Ti", 0.7049, 0.4271, 0.5876], ["Ti", 0.9188, 0.6591, 0.8095], ["Ti", 0.9783, 0.0985, 0.754], ["O", 0.522, 0.2007, 0.9518], ["La", 0.7554, 0.6949, 0.902], ["O", 0.9046, 0.8018, 0.859], ["O", 0.2272, 0.16, 0.6614], ["O", 0.2439, 0.5555, 0.9545], ["O", 0.4592, 0.0339, 0.6972], ["O", 0.0869, 0.0132, 0.8573], ["O", 0.6983, 0.0393, 0.962], ["O", 0.5549, 0.3422, 0.5952], ["O", 0.312, 0.2273, 0.5736], ["O", 0.7087, 0.5999, 0.6059], ["O", 0.462, 0.3166, 0.7758], ["N", 0.9043, 0.8173, 0.587], ["O", 0.9797, 0.6995, 0.9515], ["O", 0.2561, 0.5835, 0.6735], ["Ti", 0.8164, 0.8885, 0.5376], ["O", 0.1952, 0.8276, 0.8057], ["Ti", 0.1121, 0.6202, 0.9228], ["O", 0.8561, 0.8707, 0.9843], ["N", 0.3796, 0.9942, 0.7832], ["O", 0.8077, 0.051, 0.5733], ["Ti", 0.1977, 0.1715, 0.5342], ["O", 0.9688, 0.2543, 0.7872], ["La", 0.1318, 0.6998, 0.564], ["N", 0.4809, 0.8215, 0.6152], ["O", 0.9275, 0.2678, 0.9642], ["La", 0.3268, 0.0083, 0.6135], ["O", 0.8151, 0.0539, 0.8846], ["O", 0.5148, 0.0793, 0.4915], ["O", 0.3477, 0.9692, 0.8671], ["O", 0.1993, 0.6225, 0.7642], ["O", 0.9463, 0.3055, 0.8718], ["O", 0.1262, 0.1286, 0.4649], ["Ti", 0.3534, 0.3604, 0.8206], ["Ti", 0.9006, 0.9476, 0.638], ["O", 0.9244, 0.0152, 0.7061], ["Ti", 0.6121, 0.9244, 0.604], ["O", 0.1284, 0.1326, 0.983], ["O", 0.9663, 0.5657, 0.6048], ["N", 0.6582, 0.8517, 0.5499], ["La", 0.1406, 0.7642, 0.7131], ["Ti", 0.2208, 0.9809, 0.818], ["O", 0.5719, 0.8211, 0.859], ["O", 0.8446, 0.3244, 0.5741], ["O", 0.7666, 0.6882, 0.7972], ["O", 0.3489, 0.7312, 0.8655], ["Ti", 0.9986, 0.409, 0.5683], ["La", 0.7925, 0.8401, 0.7384], ["O", 0.5323, 0.0714, 0.6001], ["O", 0.9744, 0.756, 0.7645], ["O", 0.1916, 0.783, 0.9288], ["Ti", 0.6283, 0.3427, 0.7624], ["O", 0.3404, 0.612, 0.5879], ["Ti", 0.517, 0.9585, 0.8302], ["O", 0.3645, 0.7915, 0.7052], ["La", 0.3498, 0.1673, 0.9051], ["La", 0.3905, 0.5498, 0.7353], ["O", 0.1082, 0.3578, 0.6157], ["Ti", 0.4593, 0.9089, 0.7389], ["Ti", 0.0778, 0.2175, 0.6502], ["O", 0.0291, 0.2658, 0.7057], ["O", 0.9326, 0.0254, 0.5008], ["Ti", 0.8609, 0.6825, 0.6255], ["N", 0.0393, 0.496, 0.5184], ["O", 0.7439, 0.2088, 0.4995], ["O", 0.4566, 0.7859, 0.9543], ["O", 0.77, 0.6686, 0.6836], ["O", 0.2979, 0.2569, 0.4895], ["O", 0.7842, 0.5034, 0.9508], ["O", 0.716, 0.298, 0.9081], ["Ti", 0.4873, 0.6684, 0.8368], ["O", 0.6186, 0.493, 0.7335], ["O", 0.6672, 0.4708, 0.5341], ["Ti", 0.3329, 0.8431, 0.9164], ["O", 0.6198, 0.6466, 0.4676], ["O", 0.27, 0.2228, 0.838], ["O", 0.2229, 0.8093, 0.6279], ["O", 0.302, 0.9919, 0.9538], ["O", 0.1021, 0.6195, 0.8599], ["O", 0.4533, 0.4891, 0.497], ["Ti", 0.2293, 0.6569, 0.8226], ["Ti", 0.3622, 0.7112, 0.6409], ["N", 0.3616, 0.534, 0.8225], ["O", 0.0011, 0.0846, 0.6264], ["O", 0.3702, 0.3628, 0.9812], ["O", 0.4981, 0.5832, 0.6609], ["O", 0.5648, 0.0852, 0.8684], ["O", 0.2237, 0.3663, 0.7661], ["O", 0.5978, 0.5678, 0.8721], ["O", 0.0356, 0.2355, 0.5431], ["O", 0.827, 0.7874, 0.4877], ["O", 0.7195, 0.4009, 0.6548], ["La", 0.605, 0.2025, 0.6606], ["O", 0.2186, 0.7285, 0.4992], ["Ti", 0.0564, 0.3712, 0.7569], ["Ti", 0.6236, 0.3979, 0.8701], ["Ti", 0.9011, 0.3861, 0.9221], ["O", 0.8855, 0.3678, 0.4663], ["O", 0.1379, 0.0543, 0.7632], ["O", 0.8908, 0.0015, 0.7933], ["Ti", 0.8794, 0.3894, 0.8259], ["La", 0.5049, 0.2727, 0.5216], ["O", 0.3849, 0.8781, 0.468], ["La", 0.5408, 0.6602, 0.5498], ["N", 0.9627, 0.4932, 0.7828], ["O", 0.0366, 0.4719, 0.932], ["O", 0.6298, 0.6431, 0.9832], ["O", 0.8532, 0.5265, 0.8645], ["O", 0.2067, 0.0167, 0.5488]]}, "definitions": "The barrier for holes is the channel's valence edge less the insulator's, and that for electrons is the insulator's conduction edge less the channel's. By our own rule, the glass's valence edge passes over one filled level for every 20 anions, which in oxides usually puts it 0.2 to 0.7 eV under the highest, and with nitrogen can put it further. Its conduction edge passes over up to as many empty levels that are spread over fewer than ten atoms.", "run_times": ["r²SCAN and HSE06 on the channel's crystal in our DFT code (8 atoms): 26 s on 16 vCPUs (Intel Xeon).", "melt, quench and vibrations of the glass with PET-MAD, 6 runs (102 atoms): 1,131 to 2,560 s each on 4 vCPUs (AMD EPYC, Intel Xeon).", "r²SCAN relaxation of the glass in our DFT code, 6 runs (102 atoms): 212 to 563 s each on 16 vCPUs (AMD EPYC, Intel Xeon).", "levels of the glass in our DFT code, once with HSE06 and twice with dielectric-dependent PBE0, 6 runs (102 atoms): 344 to 578 s each on 16 vCPUs (AMD EPYC, Intel Xeon).", "melt and quench of the insulator on the channel with PET-MAD, 10 runs (214 atoms): 973 to 1,450 s each on 16 vCPUs (AMD EPYC, Intel Xeon).", "r²SCAN relaxation of the stack in our DFT code, 10 runs (214 atoms): 121 to 235 s each on 16 vCPUs (AMD EPYC, Intel Xeon)."]}